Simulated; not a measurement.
{"formula": "Ca3Mn(SO4)2(OH)6·3H2O", "space_group": "P6_3/mmc", "property": "effective masses", "method": {"name": "r²SCAN+U without spin–orbit coupling or phonons, as the bare bands' conductivity masses, averaged over each edge's carriers at 300 K", "program": "The DFT code and BoltzTraP2 26.3.1"}, "notes": ["A carrier's mass is the harmonic mean over directions.", "The distance to the next band is the least at one k-point, among the states within 0.1 eV of the edge.", "The moments are held in their order, which a real crystal may have lost at 300 K. Another order, even of nearly the same energy, can halve or double a heavy mass.", "Values are capped at 50 mₑ. A heavier mass is only rough, and the interpolation's noise can make it far too light.", "These masses can depend strongly on the U, and with the same U two codes differed by a quarter in one of our tests. Real carriers in such a crystal may hop as small polarons, which are left out.", "The remaining notes are on the crystal's structure and ground state.", "The crystal's relaxation began in space group P-62c with 70 atoms in the primitive cell, and ended within 0.03 Å of the higher symmetry of space group P6_3/mmc.", "In our tests on oxides, the gap in r²SCAN with a U missed measured ones by 0.5 eV on average, and was about as often too wide as too narrow.", "r²SCAN+U can choose the wrong magnetic order, or give one to a crystal that really has none."], "caution": "Some of these results are doubtful; see the notes after them.", "values": {"electron_mass_mₑ": "over 50", "electron_masses_by_direction_mₑ": {"in the ab plane": "over 50", "along c": 48}, "electron_density_of_states_mass_mₑ": 20, "effective_density_of_conduction_states_at_300_K_per_cm3": 2.2e+21, "conduction_bottom_at": "M", "distance_to_the_next_conduction_band_of_its_spin_eV": 0.0, "hole_mass_mₑ": 5.4, "hole_masses_by_direction_mₑ": {"in the ab plane": 3.6, "along c": "over 50"}, "hole_density_of_states_mass_mₑ": 6.5, "effective_density_of_valence_states_at_300_K_per_cm3": 4.1e+20, "valence_top_at": "Γ", "distance_to_the_next_valence_band_of_its_spin_eV": 0.0}, "structure": {"cell": {"a": 8.484, "c": 10.794}, "sites": [["Ca", "6h", 0.1514, 0.3028, 0.25], ["Mn", "2a", 0, 0, 0], ["H", "12k", 0.156, 0.312, 0.5584], ["H", "12k", 0.4495, 0.899, 0.6808], ["S", "4f", "1/3", "2/3", 0.025], ["O", "4f", "1/3", "2/3", 0.6125], ["O", "6h", 0.5076, 0.0152, 0.25], ["O", "12k", 0.1017, 0.2034, 0.6105], ["O", "12k", 0.2381, 0.4762, 0.0683]], "relaxed_in": "r²SCAN+U (U = 1.7 eV on Mn)", "starting_structure": "a measured one from the Crystallography Open Database"}, "ground_state": {"method": "r²SCAN+U", "program": "dft", "energy_above_hull_meV_per_atom": 0, "magnetic_order": "antiferromagnetic", "kind_of_order_is_decided_in_this_method": false}, "notes_on_the_results": {"notes": ["Electrons, whose edge lies at M: 77 mₑ in the ab plane and 48.3 along c, with a harmonic mean of 64. Their density-of-states mass, with all bands and valleys, is 19.5 mₑ. At the edge's own wavevector, the next band of its spin lies 0.03 eV higher. Among the states within 0.1 eV of the edge, that vertical distance falls to zero.", "Holes, whose edge lies at Γ: 3.61 mₑ in the ab plane and 300 along c, with a harmonic mean of 5.38. Their density-of-states mass, with all bands and valleys, is 6.47 mₑ. At the edge's own wavevector, the next band of its spin lies 0.03 eV lower. Among the states within 0.1 eV of the edge, that vertical distance falls to zero.", "The remaining notes are on the crystal's structure and ground state.", "The magnetic order is undecided, since the lowest states are too close to rank with confidence.", "The gap depends on the order: in r²SCAN+U and on the same k-points, another state, with a net moment of 3.0 μB per formula unit, has a gap that is 0.18 eV narrower."], "on_the_method": {"known_error": "We have no test on magnets or on bands as narrow as its electrons' and holes', whose masses depend strongly on the functional and the U, and whose real carriers often hop as small polarons."}}, "run_times": {"this_property": ["r²SCAN+U single point with band energies, 6 runs (70 atoms, 100 k-points, spin-polarised): from 31 s (bands at 17 k-points) to 3.6 min (bands at 160 k-points) on 16 vCPUs (AMD EPYC), summing to 15 min.", "BoltzTraP2, band interpolation and Boltzmann transport (70 atoms, 32 bands, 75 irreducible k-points): 6 s on 4 vCPUs (AMD EPYC).", "Together these used 4.1 vCPU-hours."]}}